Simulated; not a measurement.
{"material": "amorphous Si₀.₆Al₀.₄O₁.₈ on GaN", "family": "amorphous insulators on GaN and silicon carbide", "design": {"channel": "GaN", "host": "Si", "guest": "Al", "share": 0.4, "nitrogen": 0}, "what": "one periodic stack of amorphous Si₀.₆Al₀.₄O₁.₈ and GaN(0001), with two interfaces", "formula": "Al18Ga120H18N120O90Si27", "method": "Quenched from the melt with the learned potential PET-MAD, and partly relaxed in r²SCAN with the channel's inner planes held. The barriers use this stack's line-up, HSE06 edges for the channel, and dielectric-dependent PBE0 edges for the vibrating glass. The channel is two mirrored halves, whose backs are capped with hydrogen and face each other across a gap.", "check_against_measurements": {"summary": "Barriers for holes were compared with 18 photoemission values from three groups, mostly of simple oxides on GaN. A change of insulator within one group's values was 0.63 eV off, against 1.03 eV for predicting no change, but among the metal oxides alone it was hardly better than predicting no change. Barriers for electrons failed the same check (1.6 eV off, no better than no change), and oxynitrides, the interface's own dipole and the other properties are unchecked.", "properties": {"barrier for holes": {"bar": "missed, with an error in a change of 0.63 eV, where 0.5 was allowed and predicting no change gives 1.03", "least_change_taken_as_resolved": "0.65 eV"}}, "failed": {"barrier for electrons": "an error in a change of 1.63 eV, against a bar of 0.50 and 1.60 for predicting no change"}}, "caveats": ["The hybrid's gaps of these glasses can miss those of real films by about 2 eV either way. Silica's is 9.9 eV against a measured 8.9 (Afanas'ev and Stesmans, 2000), and MgO's barriers on GaN are 2.3 eV for holes and 0.1 for electrons, against a measured 1.2 and 2.8 (Supardan and colleagues, 2019)."], "caution": "Some of these results are doubtful; see the notes after them.", "against_photoemission": "This very pair wasn't compared. In the check's SiO₂ on GaN, the barrier for holes is within 0.1 eV of the median of 2 series of measurements (whose values span 1.2 eV). This design may miss by another amount.", "quench_ps": 13.8, "barriers_ev": {"electrons": 4.12, "holes": 1.437}, "r2scan_gap_at_one_k_point_ev": 1.182, "largest_force_left_ev_angstrom": 0.049, "structure_from_learned_potential": {"lattice_angstrom": [[9.567, 5.524, 0.0], [-9.567, 5.524, 0.0], [0.0, 0.0, 47.387]], "sites_fractional": [["Ga", 0.9996, 0.4986, 0.5906], ["Ga", 0.1743, 0.8393, 0.5904], ["Ga", 0.9957, 0.9922, 0.591], ["Ga", 0.1679, 0.3331, 0.5896], ["Ga", 0.3373, 0.6679, 0.595], ["Ga", 0.3304, 0.1653, 0.5913], ["Ga", 0.5019, 0.5026, 0.5937], ["Ga", 0.6638, 0.8238, 0.5909], ["Ga", 0.5015, 0.9963, 0.5905], ["Ga", 0.6574, 0.3231, 0.5937], ["Ga", 0.844, 0.6693, 0.5926], ["Ga", 0.8315, 0.1624, 0.5899], ["N", 0.1693, 0.6658, 0.5799], ["N", 0.3411, 0.0071, 0.5768], ["N", 0.1614, 0.1628, 0.5782], ["N", 0.3351, 0.5006, 0.5789], ["N", 0.4987, 0.8285, 0.5778], ["N", 0.4966, 0.3344, 0.5795], ["N", 0.674, 0.6585, 0.5776], ["N", 0.829, 0.9965, 0.5788], ["N", 0.6705, 0.1671, 0.5779], ["N", 0.8288, 0.4933, 0.5803], ["N", 0.0052, 0.8321, 0.5769], ["N", 0.9985, 0.3299, 0.5785], ["Ga", 0.1684, 0.6672, 0.5378], ["Ga", 0.3347, 0.0015, 0.5365], ["Ga", 0.1661, 0.1656, 0.5369], ["Ga", 0.335, 0.5016, 0.5375], ["Ga", 0.4994, 0.8322, 0.5372], ["Ga", 0.4997, 0.3342, 0.5379], ["Ga", 0.6676, 0.6648, 0.5371], ["Ga", 0.8323, 0.999, 0.537], ["Ga", 0.6668, 0.1671, 0.5369], ["Ga", 0.8316, 0.4992, 0.538], ["Ga", 0.0002, 0.8326, 0.5366], ["Ga", 0.9996, 0.3328, 0.5366], ["N", 0.0, 0.5, 0.5238], ["N", 0.1667, 0.8333, 0.5238], ["N", 0.0, 0.0, 0.5238], ["N", 0.1667, 0.3333, 0.5238], ["N", 0.3333, 0.6667, 0.5238], ["N", 0.3333, 0.1667, 0.5238], ["N", 0.5, 0.5, 0.5238], ["N", 0.6667, 0.8333, 0.5238], ["N", 0.5, 0.0, 0.5238], ["N", 0.6667, 0.3333, 0.5238], ["N", 0.8333, 0.6667, 0.5238], ["N", 0.8333, 0.1667, 0.5238], ["Ga", 0.0, 0.5, 0.4825], ["Ga", 0.1667, 0.8333, 0.4825], ["Ga", 0.0, 0.0, 0.4825], ["Ga", 0.1667, 0.3333, 0.4825], ["Ga", 0.3333, 0.6667, 0.4825], ["Ga", 0.3333, 0.1667, 0.4825], ["Ga", 0.5, 0.5, 0.4825], ["Ga", 0.6667, 0.8333, 0.4825], ["Ga", 0.5, 0.0, 0.4825], ["Ga", 0.6667, 0.3333, 0.4825], ["Ga", 0.8333, 0.6667, 0.4825], ["Ga", 0.8333, 0.1667, 0.4825], ["N", 0.1667, 0.6667, 0.469], ["N", 0.3333, 1.0, 0.469], ["N", 0.1667, 0.1667, 0.469], ["N", 0.3333, 0.5, 0.469], ["N", 0.5, 0.8333, 0.469], ["N", 0.5, 0.3333, 0.469], ["N", 0.6667, 0.6667, 0.469], ["N", 0.8333, 1.0, 0.469], ["N", 0.6667, 0.1667, 0.469], ["N", 0.8333, 0.5, 0.469], ["N", 0.0, 0.8333, 0.469], ["N", 1.0, 0.3333, 0.469], ["Ga", 0.1667, 0.6667, 0.4277], ["Ga", 0.3333, 1.0, 0.4277], ["Ga", 0.1667, 0.1667, 0.4277], ["Ga", 0.3333, 0.5, 0.4277], ["Ga", 0.5, 0.8333, 0.4277], ["Ga", 0.5, 0.3333, 0.4277], ["Ga", 0.6667, 0.6667, 0.4277], ["Ga", 0.8333, 1.0, 0.4277], ["Ga", 0.6667, 0.1667, 0.4277], ["Ga", 0.8333, 0.5, 0.4277], ["Ga", 0.0, 0.8333, 0.4277], ["Ga", 1.0, 0.3333, 0.4277], ["N", 0.0, 0.5, 0.4142], ["N", 0.1667, 0.8333, 0.4142], ["N", 0.0, 0.0, 0.4142], ["N", 0.1667, 0.3333, 0.4142], ["N", 0.3333, 0.6667, 0.4142], ["N", 0.3333, 0.1667, 0.4142], ["N", 0.5, 0.5, 0.4142], ["N", 0.6667, 0.8333, 0.4142], ["N", 0.5, 0.0, 0.4142], ["N", 0.6667, 0.3333, 0.4142], ["N", 0.8333, 0.6667, 0.4142], ["N", 0.8333, 0.1667, 0.4142], ["Ga", 0.0, 0.5, 0.3729], ["Ga", 0.1667, 0.8333, 0.3729], ["Ga", 0.0, 0.0, 0.3729], ["Ga", 0.1667, 0.3333, 0.3729], ["Ga", 0.3333, 0.6667, 0.3729], ["Ga", 0.3333, 0.1667, 0.3729], ["Ga", 0.5, 0.5, 0.3729], ["Ga", 0.6667, 0.8333, 0.3729], ["Ga", 0.5, 0.0, 0.3729], ["Ga", 0.6667, 0.3333, 0.3729], ["Ga", 0.8333, 0.6667, 0.3729], ["Ga", 0.8333, 0.1667, 0.3729], ["N", 0.1667, 0.6667, 0.3594], ["N", 0.3333, 1.0, 0.3594], ["N", 0.1667, 0.1667, 0.3594], ["N", 0.3333, 0.5, 0.3594], ["N", 0.5, 0.8333, 0.3594], ["N", 0.5, 0.3333, 0.3594], ["N", 0.6667, 0.6667, 0.3594], ["N", 0.8333, 1.0, 0.3594], ["N", 0.6667, 0.1667, 0.3594], ["N", 0.8333, 0.5, 0.3594], ["N", 0.0, 0.8333, 0.3594], ["N", 1.0, 0.3333, 0.3594], ["H", 0.3333, 1.0, 0.3378], ["H", 0.1667, 0.1667, 0.3378], ["H", 0.3333, 0.5, 0.3378], ["H", 0.5, 0.8333, 0.3378], ["H", 0.6667, 0.6667, 0.3378], ["H", 0.6667, 0.1667, 0.3378], ["H", 0.8333, 0.5, 0.3378], ["H", 0.0, 0.8333, 0.3378], ["H", 1.0, 0.3333, 0.3378], ["Ga", 0.9966, 0.4981, 0.9997], ["Ga", 0.1655, 0.836, 0.9981], ["Ga", 0.0078, 0.0121, 0.0014], ["Ga", 0.1794, 0.346, 0.9993], ["Ga", 0.3408, 0.6735, 0.0023], ["Ga", 0.337, 0.1706, 0.006], ["Ga", 0.5072, 0.5142, 0.0], ["Ga", 0.6891, 0.8383, 0.9949], ["Ga", 0.5087, 0.0019, 0.9992], ["Ga", 0.6702, 0.3411, 0.001], ["Ga", 0.8437, 0.6697, 0.0018], ["Ga", 0.838, 0.1692, 0.0012], ["N", 0.1669, 0.669, 0.0119], ["N", 0.3375, 0.002, 0.0126], ["N", 0.1757, 0.1788, 0.0145], ["N", 0.3397, 0.509, 0.0157], ["N", 0.5148, 0.837, 0.0122], ["N", 0.5008, 0.3409, 0.0132], ["N", 0.6789, 0.6732, 0.0133], ["N", 0.8381, 0.0044, 0.0144], ["N", 0.6679, 0.1711, 0.0131], ["N", 0.838, 0.4999, 0.0162], ["N", 0.0087, 0.8438, 0.0137], ["N", 0.0085, 0.3383, 0.013], ["Ga", 0.1658, 0.6664, 0.0542], ["Ga", 0.3337, 0.9985, 0.0549], ["Ga", 0.1664, 0.1685, 0.0557], ["Ga", 0.3339, 0.5006, 0.0556], ["Ga", 0.5037, 0.8339, 0.054], ["Ga", 0.5015, 0.3361, 0.0553], ["Ga", 0.6686, 0.6688, 0.0543], ["Ga", 0.8326, 0.9993, 0.0548], ["Ga", 0.6668, 0.1672, 0.0545], ["Ga", 0.8343, 0.5, 0.0559], ["Ga", 0.0014, 0.8347, 0.0547], ["Ga", 0.0015, 0.3344, 0.0544], ["N", 0.0, 0.5, 0.0683], ["N", 0.1667, 0.8333, 0.0683], ["N", 0.0, 0.0, 0.0683], ["N", 0.1667, 0.3333, 0.0683], ["N", 0.3333, 0.6667, 0.0683], ["N", 0.3333, 0.1667, 0.0683], ["N", 0.5, 0.5, 0.0683], ["N", 0.6667, 0.8333, 0.0683], ["N", 0.5, 0.0, 0.0683], ["N", 0.6667, 0.3333, 0.0683], ["N", 0.8333, 0.6667, 0.0683], ["N", 0.8333, 0.1667, 0.0683], ["Ga", 0.0, 0.5, 0.1096], ["Ga", 0.1667, 0.8333, 0.1096], ["Ga", 0.0, 0.0, 0.1096], ["Ga", 0.1667, 0.3333, 0.1096], ["Ga", 0.3333, 0.6667, 0.1096], ["Ga", 0.3333, 0.1667, 0.1096], ["Ga", 0.5, 0.5, 0.1096], ["Ga", 0.6667, 0.8333, 0.1096], ["Ga", 0.5, 0.0, 0.1096], ["Ga", 0.6667, 0.3333, 0.1096], ["Ga", 0.8333, 0.6667, 0.1096], ["Ga", 0.8333, 0.1667, 0.1096], ["N", 0.1667, 0.6667, 0.1231], ["N", 0.3333, 1.0, 0.1231], ["N", 0.1667, 0.1667, 0.1231], ["N", 0.3333, 0.5, 0.1231], ["N", 0.5, 0.8333, 0.1231], ["N", 0.5, 0.3333, 0.1231], ["N", 0.6667, 0.6667, 0.1231], ["N", 0.8333, 1.0, 0.1231], ["N", 0.6667, 0.1667, 0.1231], ["N", 0.8333, 0.5, 0.1231], ["N", 0.0, 0.8333, 0.1231], ["N", 1.0, 0.3333, 0.1231], ["Ga", 0.1667, 0.6667, 0.1644], ["Ga", 0.3333, 1.0, 0.1644], ["Ga", 0.1667, 0.1667, 0.1644], ["Ga", 0.3333, 0.5, 0.1644], ["Ga", 0.5, 0.8333, 0.1644], ["Ga", 0.5, 0.3333, 0.1644], ["Ga", 0.6667, 0.6667, 0.1644], ["Ga", 0.8333, 1.0, 0.1644], ["Ga", 0.6667, 0.1667, 0.1644], ["Ga", 0.8333, 0.5, 0.1644], ["Ga", 0.0, 0.8333, 0.1644], ["Ga", 1.0, 0.3333, 0.1644], ["N", 0.0, 0.5, 0.1779], ["N", 0.1667, 0.8333, 0.1779], ["N", 0.0, 0.0, 0.1779], ["N", 0.1667, 0.3333, 0.1779], ["N", 0.3333, 0.6667, 0.1779], ["N", 0.3333, 0.1667, 0.1779], ["N", 0.5, 0.5, 0.1779], ["N", 0.6667, 0.8333, 0.1779], ["N", 0.5, 0.0, 0.1779], ["N", 0.6667, 0.3333, 0.1779], ["N", 0.8333, 0.6667, 0.1779], ["N", 0.8333, 0.1667, 0.1779], ["Ga", 0.0, 0.5, 0.2192], ["Ga", 0.1667, 0.8333, 0.2192], ["Ga", 0.0, 0.0, 0.2192], ["Ga", 0.1667, 0.3333, 0.2192], ["Ga", 0.3333, 0.6667, 0.2192], ["Ga", 0.3333, 0.1667, 0.2192], ["Ga", 0.5, 0.5, 0.2192], ["Ga", 0.6667, 0.8333, 0.2192], ["Ga", 0.5, 0.0, 0.2192], ["Ga", 0.6667, 0.3333, 0.2192], ["Ga", 0.8333, 0.6667, 0.2192], ["Ga", 0.8333, 0.1667, 0.2192], ["N", 0.1667, 0.6667, 0.2327], ["N", 0.3333, 1.0, 0.2327], ["N", 0.1667, 0.1667, 0.2327], ["N", 0.3333, 0.5, 0.2327], ["N", 0.5, 0.8333, 0.2327], ["N", 0.5, 0.3333, 0.2327], ["N", 0.6667, 0.6667, 0.2327], ["N", 0.8333, 1.0, 0.2327], ["N", 0.6667, 0.1667, 0.2327], ["N", 0.8333, 0.5, 0.2327], ["N", 0.0, 0.8333, 0.2327], ["N", 1.0, 0.3333, 0.2327], ["H", 0.3333, 1.0, 0.2543], ["H", 0.1667, 0.1667, 0.2543], ["H", 0.3333, 0.5, 0.2543], ["H", 0.5, 0.8333, 0.2543], ["H", 0.6667, 0.6667, 0.2543], ["H", 0.6667, 0.1667, 0.2543], ["H", 0.8333, 0.5, 0.2543], ["H", 0.0, 0.8333, 0.2543], ["H", 1.0, 0.3333, 0.2543], ["O", 0.5044, 0.3601, 0.9103], ["Si", 0.5389, 0.1689, 0.8566], ["Si", 0.5482, 0.1242, 0.6481], ["O", 0.6578, 0.6589, 0.9088], ["O", 0.9252, 0.6879, 0.6305], ["O", 0.0497, 0.0587, 0.9645], ["O", 0.2288, 0.4744, 0.8515], ["O", 0.2056, 0.8446, 0.959], ["O", 0.0683, 0.6813, 0.6768], ["O", 0.6643, 0.7043, 0.7201], ["O", 0.3073, 0.0993, 0.9269], ["O", 0.39, 0.351, 0.737], ["Si", 0.4863, 0.2815, 0.7397], ["O", 0.1481, 0.3623, 0.7285], ["Si", 0.249, 0.0112, 0.6485], ["O", 0.9771, 0.2645, 0.8731], ["O", 0.8613, 0.9259, 0.7083], ["Si", 0.2169, 0.8625, 0.8008], ["O", 0.1352, 0.9172, 0.8865], ["Si", 0.3763, 0.6916, 0.7874], ["Al", 0.4381, 0.8729, 0.8869], ["O", 0.7345, 0.9393, 0.6663], ["O", 0.5228, 0.0292, 0.869], ["Si", 0.2348, 0.536, 0.7373], ["O", 0.0214, 0.0086, 0.7964], ["Si", 0.3581, 0.2258, 0.9044], ["O", 0.4847, 0.9592, 0.9616], ["Al", 0.8621, 0.3291, 0.8845], ["Si", 0.4935, 0.6483, 0.6446], ["Si", 0.5297, 0.6791, 0.9012], ["O", 0.3983, 0.0722, 0.664], ["Si", 0.7247, 0.8042, 0.6875], ["Si", 0.9, 0.291, 0.9416], ["O", 0.5122, 0.1937, 0.8242], ["O", 0.5155, 0.7661, 0.7688], ["Al", 0.0672, 0.6881, 0.7127], ["O", 0.5954, 0.2659, 0.6297], ["O", 0.6218, 0.3707, 0.72], ["O", 0.5265, 0.4365, 0.811], ["O", 0.7544, 0.7003, 0.8162], ["O", 0.1065, 0.5576, 0.7256], ["Si", 0.2443, 0.001, 0.7413], ["O", 0.8826, 0.1925, 0.6401], ["O", 0.3591, 0.6568, 0.6333], ["O", 0.7963, 0.4533, 0.6752], ["O", 0.8726, 0.1591, 0.6986], ["O", 0.9279, 0.4946, 0.8683], ["O", 0.8962, 0.8276, 0.7616], ["Al", 0.6632, 0.5046, 0.9006], ["O", 0.0482, 0.7669, 0.8028], ["O", 0.8224, 0.7539, 0.6707], ["O", 0.6243, 0.7338, 0.6241], ["Al", 0.0629, 0.2257, 0.9012], ["O", 0.7008, 0.5631, 0.7685], ["O", 0.9909, 0.4666, 0.6302], ["Si", 0.1319, 0.1425, 0.817], ["Al", 0.2313, 0.016, 0.8575], ["O", 0.9056, 0.6548, 0.9674], ["O", 0.3433, 0.742, 0.8632], ["Si", 0.9288, 0.9554, 0.9431], ["O", 0.1538, 0.3361, 0.6303], ["O", 0.043, 0.3246, 0.9271], ["O", 0.7832, 0.8674, 0.9602], ["Si", 0.9522, 0.8342, 0.6497], ["O", 0.1649, 0.855, 0.7256], ["Al", 0.0611, 0.3525, 0.84], ["O", 0.1493, 0.0871, 0.7382], ["Al", 0.9251, 0.8168, 0.7992], ["O", 0.2394, 0.4037, 0.963], ["O", 0.641, 0.9343, 0.7222], ["O", 0.8373, 0.164, 0.9634], ["O", 0.054, 0.3965, 0.6767], ["O", 0.4452, 0.4748, 0.6352], ["O", 0.8099, 0.5238, 0.9182], ["O", 0.9362, 0.9311, 0.6264], ["Al", 0.7828, 0.6788, 0.7413], ["O", 0.1188, 0.0744, 0.8475], ["O", 0.8476, 0.3551, 0.7228], ["O", 0.3813, 0.5618, 0.9162], ["Al", 0.9975, 0.3606, 0.7117], ["Si", 0.7806, 0.4396, 0.7092], ["Al", 0.9917, 0.0129, 0.759], ["Si", 0.0251, 0.3499, 0.6453], ["O", 0.2494, 0.2685, 0.6829], ["O", 0.5461, 0.8295, 0.9059], ["O", 0.6874, 0.5235, 0.8642], ["O", 0.3166, 0.8546, 0.9152], ["O", 0.2781, 0.1607, 0.6306], ["O", 0.5386, 0.0023, 0.6275], ["Si", 0.8235, 0.5076, 0.9508], ["Si", 0.3593, 0.5463, 0.9498], ["O", 0.897, 0.0933, 0.7505], ["O", 0.5567, 0.6909, 0.6756], ["O", 0.3742, 0.6345, 0.7205], ["O", 0.9318, 0.3737, 0.8236], ["O", 0.6754, 0.3976, 0.9651], ["Si", 0.8421, 0.4302, 0.8393], ["Si", 0.7814, 0.0999, 0.6685], ["O", 0.2724, 0.9432, 0.8302], ["O", 0.9327, 0.4415, 0.9597], ["O", 0.7086, 0.284, 0.8595], ["O", 0.5149, 0.6453, 0.8655], ["Al", 0.9406, 0.5665, 0.6555], ["Al", 0.1827, 0.9215, 0.9236], ["Si", 0.456, 0.2707, 0.8031], ["O", 0.9904, 0.8606, 0.9277], ["O", 0.2255, 0.893, 0.6262], ["Al", 0.2934, 0.315, 0.6491], ["O", 0.9463, 0.0392, 0.9116], ["O", 0.3234, 0.6795, 0.9594], ["O", 0.6638, 0.1439, 0.6713], ["Al", 0.2346, 0.2644, 0.7191], ["O", 0.3929, 0.118, 0.7283], ["O", 0.7825, 0.4812, 0.814], ["Al", 0.5396, 0.7558, 0.7332], ["Si", 0.8086, 0.0259, 0.7225], ["O", 0.2276, 0.246, 0.8967], ["O", 0.1017, 0.943, 0.6653], ["O", 0.8748, 0.6082, 0.7218], ["Al", 0.9672, 0.9054, 0.8907], ["O", 0.0834, 0.2526, 0.8149], ["O", 0.2895, 0.2037, 0.8047], ["O", 0.5172, 0.2649, 0.7725], ["O", 0.7904, 0.268, 0.9172], ["O", 0.2535, 0.9744, 0.7745], ["Al", 0.7047, 0.6809, 0.855], ["Si", 0.6864, 0.5402, 0.8015], ["Si", 0.3458, 0.8359, 0.9483], ["O", 0.2982, 0.78, 0.793], ["O", 0.2581, 0.5504, 0.7708], ["Si", 0.3641, 0.6234, 0.849], ["O", 0.8452, 0.835, 0.8652], ["O", 0.42, 0.6537, 0.8169], ["O", 0.3949, 0.1656, 0.8723], ["O", 0.5052, 0.5945, 0.9661]]}, "structure_after_r2scan": {"lattice_angstrom": [[9.567, 5.524, 0.0], [-9.567, 5.524, 0.0], [0.0, 0.0, 47.387]], "sites_fractional": [["Ga", 0.995, 0.4963, 0.5906], ["Ga", 0.1718, 0.8379, 0.5901], ["Ga", 0.9902, 0.9887, 0.5913], ["Ga", 0.1636, 0.3311, 0.5906], ["Ga", 0.3312, 0.6645, 0.5951], ["Ga", 0.3279, 0.1663, 0.5931], ["Ga", 0.5066, 0.5148, 0.5926], ["Ga", 0.6614, 0.8169, 0.5927], ["Ga", 0.4981, 0.9933, 0.5907], ["Ga", 0.6494, 0.319, 0.5941], ["Ga", 0.8425, 0.6672, 0.5918], ["Ga", 0.8276, 0.1607, 0.591], ["N", 0.1649, 0.6637, 0.5796], ["N", 0.3388, 0.0079, 0.5774], ["N", 0.1577, 0.161, 0.5788], ["N", 0.3309, 0.498, 0.5791], ["N", 0.4974, 0.8252, 0.5786], ["N", 0.4931, 0.3379, 0.5802], ["N", 0.6802, 0.6653, 0.5761], ["N", 0.8238, 0.9945, 0.5791], ["N", 0.6663, 0.1648, 0.5784], ["N", 0.8237, 0.4893, 0.5801], ["N", 0.0039, 0.8313, 0.5767], ["N", 0.9951, 0.3284, 0.5786], ["Ga", 0.1677, 0.6667, 0.5378], ["Ga", 0.3345, 0.0019, 0.5369], ["Ga", 0.1657, 0.1655, 0.5374], ["Ga", 0.3338, 0.5007, 0.5378], ["Ga", 0.4996, 0.8317, 0.5377], ["Ga", 0.4989, 0.3345, 0.5382], ["Ga", 0.6687, 0.6667, 0.5364], ["Ga", 0.8313, 0.9987, 0.5374], ["Ga", 0.6667, 0.1669, 0.5373], ["Ga", 0.8307, 0.4986, 0.538], ["Ga", 0.0, 0.8326, 0.5366], ["Ga", 0.9993, 0.3324, 0.5369], ["N", 0.0, 0.5, 0.5238], ["N", 0.1667, 0.8333, 0.5238], ["N", 0.0, 0.0, 0.5238], ["N", 0.1667, 0.3333, 0.5238], ["N", 0.3333, 0.6667, 0.5238], ["N", 0.3333, 0.1667, 0.5238], ["N", 0.5, 0.5, 0.5238], ["N", 0.6667, 0.8333, 0.5238], ["N", 0.5, 0.0, 0.5238], ["N", 0.6667, 0.3333, 0.5238], ["N", 0.8333, 0.6667, 0.5238], ["N", 0.8333, 0.1667, 0.5238], ["Ga", 0.0, 0.5, 0.4825], ["Ga", 0.1667, 0.8333, 0.4825], ["Ga", 0.0, 0.0, 0.4825], ["Ga", 0.1667, 0.3333, 0.4825], ["Ga", 0.3333, 0.6667, 0.4825], ["Ga", 0.3333, 0.1667, 0.4825], ["Ga", 0.5, 0.5, 0.4825], ["Ga", 0.6667, 0.8333, 0.4825], ["Ga", 0.5, 0.0, 0.4825], ["Ga", 0.6667, 0.3333, 0.4825], ["Ga", 0.8333, 0.6667, 0.4825], ["Ga", 0.8333, 0.1667, 0.4825], ["N", 0.1667, 0.6667, 0.469], ["N", 0.3333, 1.0, 0.469], ["N", 0.1667, 0.1667, 0.469], ["N", 0.3333, 0.5, 0.469], ["N", 0.5, 0.8333, 0.469], ["N", 0.5, 0.3333, 0.469], ["N", 0.6667, 0.6667, 0.469], ["N", 0.8333, 1.0, 0.469], ["N", 0.6667, 0.1667, 0.469], ["N", 0.8333, 0.5, 0.469], ["N", 0.0, 0.8333, 0.469], ["N", 1.0, 0.3333, 0.469], ["Ga", 0.1667, 0.6667, 0.4277], ["Ga", 0.3333, 1.0, 0.4277], ["Ga", 0.1667, 0.1667, 0.4277], ["Ga", 0.3333, 0.5, 0.4277], ["Ga", 0.5, 0.8333, 0.4277], ["Ga", 0.5, 0.3333, 0.4277], ["Ga", 0.6667, 0.6667, 0.4277], ["Ga", 0.8333, 1.0, 0.4277], ["Ga", 0.6667, 0.1667, 0.4277], ["Ga", 0.8333, 0.5, 0.4277], ["Ga", 0.0, 0.8333, 0.4277], ["Ga", 1.0, 0.3333, 0.4277], ["N", 0.0, 0.5, 0.4142], ["N", 0.1667, 0.8333, 0.4142], ["N", 0.0, 0.0, 0.4142], ["N", 0.1667, 0.3333, 0.4142], ["N", 0.3333, 0.6667, 0.4142], ["N", 0.3333, 0.1667, 0.4142], ["N", 0.5, 0.5, 0.4142], ["N", 0.6667, 0.8333, 0.4142], ["N", 0.5, 0.0, 0.4142], ["N", 0.6667, 0.3333, 0.4142], ["N", 0.8333, 0.6667, 0.4142], ["N", 0.8333, 0.1667, 0.4142], ["Ga", 0.0, 0.5, 0.3729], ["Ga", 0.1667, 0.8333, 0.3729], ["Ga", 0.0, 0.0, 0.3729], ["Ga", 0.1667, 0.3333, 0.3729], ["Ga", 0.3333, 0.6667, 0.3729], ["Ga", 0.3333, 0.1667, 0.3729], ["Ga", 0.5, 0.5, 0.3729], ["Ga", 0.6667, 0.8333, 0.3729], ["Ga", 0.5, 0.0, 0.3729], ["Ga", 0.6667, 0.3333, 0.3729], ["Ga", 0.8333, 0.6667, 0.3729], ["Ga", 0.8333, 0.1667, 0.3729], ["N", 0.1667, 0.6667, 0.3594], ["N", 0.3333, 1.0, 0.3594], ["N", 0.1667, 0.1667, 0.3594], ["N", 0.3333, 0.5, 0.3594], ["N", 0.5, 0.8333, 0.3594], ["N", 0.5, 0.3333, 0.3594], ["N", 0.6667, 0.6667, 0.3594], ["N", 0.8333, 1.0, 0.3594], ["N", 0.6667, 0.1667, 0.3594], ["N", 0.8333, 0.5, 0.3594], ["N", 0.0, 0.8333, 0.3594], ["N", 1.0, 0.3333, 0.3594], ["H", 0.3333, 1.0, 0.3378], ["H", 0.1667, 0.1667, 0.3378], ["H", 0.3333, 0.5, 0.3378], ["H", 0.5, 0.8333, 0.3378], ["H", 0.6667, 0.6667, 0.3378], ["H", 0.6667, 0.1667, 0.3378], ["H", 0.8333, 0.5, 0.3378], ["H", 0.0, 0.8333, 0.3378], ["H", 1.0, 0.3333, 0.3378], ["Ga", 0.9927, 0.4953, 0.9988], ["Ga", 0.1633, 0.8341, 0.9982], ["Ga", 0.0043, 0.0092, 0.0007], ["Ga", 0.1754, 0.3442, 0.9996], ["Ga", 0.3379, 0.6714, 0.0018], ["Ga", 0.3345, 0.169, 0.0056], ["Ga", 0.5036, 0.5115, 0.9998], ["Ga", 0.6856, 0.8371, 0.995], ["Ga", 0.5049, 0.9997, 0.9987], ["Ga", 0.6666, 0.3378, 0.0011], ["Ga", 0.8398, 0.6668, 0.0014], ["Ga", 0.8343, 0.1671, 0.0009], ["N", 0.1642, 0.6666, 0.0118], ["N", 0.3346, 0.0003, 0.0127], ["N", 0.172, 0.1761, 0.0141], ["N", 0.3372, 0.5075, 0.0156], ["N", 0.5116, 0.8352, 0.012], ["N", 0.4983, 0.3393, 0.0134], ["N", 0.6751, 0.6711, 0.0131], ["N", 0.836, 0.003, 0.0142], ["N", 0.6644, 0.1681, 0.0131], ["N", 0.8355, 0.4978, 0.0159], ["N", 0.0053, 0.8408, 0.0134], ["N", 0.0043, 0.3364, 0.0129], ["Ga", 0.1652, 0.6658, 0.054], ["Ga", 0.3335, 0.9984, 0.0548], ["Ga", 0.166, 0.1682, 0.0554], ["Ga", 0.3337, 0.5007, 0.0555], ["Ga", 0.5034, 0.8337, 0.0537], ["Ga", 0.5011, 0.3359, 0.0552], ["Ga", 0.668, 0.6685, 0.0541], ["Ga", 0.8324, 0.9993, 0.0546], ["Ga", 0.6662, 0.1667, 0.0544], ["Ga", 0.8342, 0.4999, 0.0556], ["Ga", 0.0009, 0.8343, 0.0545], ["Ga", 0.0007, 0.3343, 0.0542], ["N", 0.0, 0.5, 0.0683], ["N", 0.1667, 0.8333, 0.0683], ["N", 0.0, 0.0, 0.0683], ["N", 0.1667, 0.3333, 0.0683], ["N", 0.3333, 0.6667, 0.0683], ["N", 0.3333, 0.1667, 0.0683], ["N", 0.5, 0.5, 0.0683], ["N", 0.6667, 0.8333, 0.0683], ["N", 0.5, 0.0, 0.0683], ["N", 0.6667, 0.3333, 0.0683], ["N", 0.8333, 0.6667, 0.0683], ["N", 0.8333, 0.1667, 0.0683], ["Ga", 0.0, 0.5, 0.1096], ["Ga", 0.1667, 0.8333, 0.1096], ["Ga", 0.0, 0.0, 0.1096], ["Ga", 0.1667, 0.3333, 0.1096], ["Ga", 0.3333, 0.6667, 0.1096], ["Ga", 0.3333, 0.1667, 0.1096], ["Ga", 0.5, 0.5, 0.1096], ["Ga", 0.6667, 0.8333, 0.1096], ["Ga", 0.5, 0.0, 0.1096], ["Ga", 0.6667, 0.3333, 0.1096], ["Ga", 0.8333, 0.6667, 0.1096], ["Ga", 0.8333, 0.1667, 0.1096], ["N", 0.1667, 0.6667, 0.1231], ["N", 0.3333, 1.0, 0.1231], ["N", 0.1667, 0.1667, 0.1231], ["N", 0.3333, 0.5, 0.1231], ["N", 0.5, 0.8333, 0.1231], ["N", 0.5, 0.3333, 0.1231], ["N", 0.6667, 0.6667, 0.1231], ["N", 0.8333, 1.0, 0.1231], ["N", 0.6667, 0.1667, 0.1231], ["N", 0.8333, 0.5, 0.1231], ["N", 0.0, 0.8333, 0.1231], ["N", 1.0, 0.3333, 0.1231], ["Ga", 0.1667, 0.6667, 0.1644], ["Ga", 0.3333, 1.0, 0.1644], ["Ga", 0.1667, 0.1667, 0.1644], ["Ga", 0.3333, 0.5, 0.1644], ["Ga", 0.5, 0.8333, 0.1644], ["Ga", 0.5, 0.3333, 0.1644], ["Ga", 0.6667, 0.6667, 0.1644], ["Ga", 0.8333, 1.0, 0.1644], ["Ga", 0.6667, 0.1667, 0.1644], ["Ga", 0.8333, 0.5, 0.1644], ["Ga", 0.0, 0.8333, 0.1644], ["Ga", 1.0, 0.3333, 0.1644], ["N", 0.0, 0.5, 0.1779], ["N", 0.1667, 0.8333, 0.1779], ["N", 0.0, 0.0, 0.1779], ["N", 0.1667, 0.3333, 0.1779], ["N", 0.3333, 0.6667, 0.1779], ["N", 0.3333, 0.1667, 0.1779], ["N", 0.5, 0.5, 0.1779], ["N", 0.6667, 0.8333, 0.1779], ["N", 0.5, 0.0, 0.1779], ["N", 0.6667, 0.3333, 0.1779], ["N", 0.8333, 0.6667, 0.1779], ["N", 0.8333, 0.1667, 0.1779], ["Ga", 0.0, 0.5, 0.2192], ["Ga", 0.1667, 0.8333, 0.2192], ["Ga", 0.0, 0.0, 0.2192], ["Ga", 0.1667, 0.3333, 0.2192], ["Ga", 0.3333, 0.6667, 0.2192], ["Ga", 0.3333, 0.1667, 0.2192], ["Ga", 0.5, 0.5, 0.2192], ["Ga", 0.6667, 0.8333, 0.2192], ["Ga", 0.5, 0.0, 0.2192], ["Ga", 0.6667, 0.3333, 0.2192], ["Ga", 0.8333, 0.6667, 0.2192], ["Ga", 0.8333, 0.1667, 0.2192], ["N", 0.1667, 0.6667, 0.2327], ["N", 0.3333, 1.0, 0.2327], ["N", 0.1667, 0.1667, 0.2327], ["N", 0.3333, 0.5, 0.2327], ["N", 0.5, 0.8333, 0.2327], ["N", 0.5, 0.3333, 0.2327], ["N", 0.6667, 0.6667, 0.2327], ["N", 0.8333, 1.0, 0.2327], ["N", 0.6667, 0.1667, 0.2327], ["N", 0.8333, 0.5, 0.2327], ["N", 0.0, 0.8333, 0.2327], ["N", 1.0, 0.3333, 0.2327], ["H", 0.3333, 1.0, 0.2543], ["H", 0.1667, 0.1667, 0.2543], ["H", 0.3333, 0.5, 0.2543], ["H", 0.5, 0.8333, 0.2543], ["H", 0.6667, 0.6667, 0.2543], ["H", 0.6667, 0.1667, 0.2543], ["H", 0.8333, 0.5, 0.2543], ["H", 0.0, 0.8333, 0.2543], ["H", 1.0, 0.3333, 0.2543], ["O", 0.4852, 0.345, 0.9107], ["Si", 0.5166, 0.153, 0.8549], ["Si", 0.5214, 0.1077, 0.6482], ["O", 0.6369, 0.6452, 0.908], ["O", 0.9029, 0.6732, 0.6305], ["O", 0.0386, 0.0491, 0.9636], ["O", 0.2083, 0.4585, 0.8494], ["O", 0.1954, 0.8372, 0.959], ["O", 0.0392, 0.6647, 0.6773], ["O", 0.6347, 0.6867, 0.7187], ["O", 0.2885, 0.0856, 0.9259], ["O", 0.3524, 0.329, 0.7363], ["Si", 0.4498, 0.2602, 0.7382], ["O", 0.1105, 0.3401, 0.7288], ["Si", 0.2236, 0.9963, 0.6489], ["O", 0.9574, 0.2512, 0.8719], ["O", 0.8341, 0.9112, 0.7074], ["Si", 0.1881, 0.8424, 0.8004], ["O", 0.1178, 0.9014, 0.8856], ["Si", 0.3495, 0.675, 0.7859], ["Al", 0.4165, 0.8572, 0.8853], ["O", 0.7175, 0.9299, 0.6637], ["O", 0.4992, 0.013, 0.8675], ["Si", 0.2009, 0.5141, 0.737], ["O", 0.9876, 0.9858, 0.7966], ["Si", 0.3396, 0.212, 0.9034], ["O", 0.4737, 0.9554, 0.9613], ["Al", 0.8417, 0.315, 0.8828], ["Si", 0.4531, 0.6159, 0.646], ["Si", 0.5101, 0.6664, 0.8998], ["O", 0.3729, 0.0566, 0.6646], ["Si", 0.6984, 0.793, 0.6865], ["Si", 0.8896, 0.2847, 0.9406], ["O", 0.4863, 0.1757, 0.8227], ["O", 0.4837, 0.7508, 0.7659], ["Al", 0.0319, 0.6669, 0.7132], ["O", 0.5638, 0.2447, 0.6284], ["O", 0.5833, 0.3487, 0.7178], ["O", 0.4961, 0.415, 0.8102], ["O", 0.7252, 0.6784, 0.8155], ["O", 0.0718, 0.5372, 0.7263], ["Si", 0.2074, 0.98, 0.7415], ["O", 0.8572, 0.1836, 0.6391], ["O", 0.3312, 0.6423, 0.6333], ["O", 0.7657, 0.4371, 0.6738], ["O", 0.8436, 0.1427, 0.6981], ["O", 0.9049, 0.4784, 0.8662], ["O", 0.8618, 0.8055, 0.7615], ["Al", 0.642, 0.4901, 0.9001], ["O", 0.0192, 0.747, 0.8028], ["O", 0.7919, 0.7381, 0.6695], ["O", 0.5717, 0.6701, 0.6204], ["Al", 0.0446, 0.2113, 0.8995], ["O", 0.6669, 0.5409, 0.7676], ["O", 0.9714, 0.4572, 0.63], ["Si", 0.1029, 0.121, 0.8164], ["Al", 0.2101, 0.0016, 0.8565], ["O", 0.8908, 0.6463, 0.9665], ["O", 0.3197, 0.7235, 0.8625], ["Si", 0.9167, 0.9455, 0.9423], ["O", 0.1267, 0.3191, 0.6309], ["O", 0.0296, 0.3095, 0.9262], ["O", 0.7712, 0.862, 0.9597], ["Si", 0.9247, 0.8169, 0.6492], ["O", 0.1257, 0.8337, 0.726], ["Al", 0.0395, 0.3374, 0.8383], ["O", 0.1117, 0.0649, 0.7396], ["Al", 0.895, 0.7947, 0.7989], ["O", 0.2234, 0.4025, 0.9633], ["O", 0.6095, 0.9117, 0.7187], ["O", 0.8252, 0.1611, 0.9633], ["O", 0.0232, 0.3813, 0.6769], ["O", 0.4009, 0.4475, 0.6435], ["O", 0.7915, 0.5144, 0.9176], ["O", 0.9028, 0.9058, 0.6245], ["Al", 0.7485, 0.6581, 0.7407], ["O", 0.0942, 0.0572, 0.8473], ["O", 0.8103, 0.3347, 0.7214], ["O", 0.3641, 0.5518, 0.9157], ["Al", 0.9629, 0.3422, 0.7117], ["Si", 0.7441, 0.4197, 0.7078], ["Al", 0.9526, 0.9903, 0.7595], ["Si", 0.0015, 0.339, 0.6453], ["O", 0.1932, 0.2249, 0.6843], ["O", 0.5276, 0.8174, 0.9043], ["O", 0.6592, 0.5036, 0.8638], ["O", 0.3023, 0.8441, 0.9148], ["O", 0.2527, 0.1455, 0.6315], ["O", 0.5147, 0.9856, 0.6282], ["Si", 0.8113, 0.4991, 0.9499], ["Si", 0.3483, 0.5397, 0.9494], ["O", 0.8567, 0.0687, 0.7504], ["O", 0.5321, 0.692, 0.6743], ["O", 0.3378, 0.608, 0.7189], ["O", 0.9102, 0.3572, 0.8216], ["O", 0.6666, 0.3854, 0.9648], ["Si", 0.8187, 0.411, 0.8373], ["Si", 0.7567, 0.0876, 0.6675], ["O", 0.2466, 0.9243, 0.8295], ["O", 0.9251, 0.437, 0.9584], ["O", 0.687, 0.2657, 0.8578], ["O", 0.4938, 0.6309, 0.8643], ["Al", 0.9152, 0.5512, 0.6555], ["Al", 0.1667, 0.9075, 0.9226], ["Si", 0.4263, 0.2499, 0.8018], ["O", 0.9751, 0.8477, 0.9272], ["O", 0.2035, 0.8799, 0.6266], ["Al", 0.254, 0.2886, 0.6521], ["O", 0.9305, 0.0251, 0.9105], ["O", 0.3202, 0.6777, 0.9593], ["O", 0.6397, 0.1322, 0.6711], ["Al", 0.1923, 0.2373, 0.7203], ["O", 0.3539, 0.0961, 0.7274], ["O", 0.7536, 0.4605, 0.8128], ["Al", 0.5046, 0.7334, 0.7304], ["Si", 0.7767, 0.0074, 0.7214], ["O", 0.21, 0.2332, 0.8955], ["O", 0.0729, 0.9277, 0.6645], ["O", 0.8387, 0.5869, 0.721], ["Al", 0.9492, 0.8884, 0.8897], ["O", 0.0566, 0.2324, 0.8139], ["O", 0.2597, 0.1801, 0.8038], ["O", 0.485, 0.2446, 0.7708], ["O", 0.7792, 0.2622, 0.9163], ["O", 0.2235, 0.9547, 0.7743], ["Al", 0.6818, 0.6623, 0.8543], ["Si", 0.6559, 0.5185, 0.8007], ["Si", 0.3362, 0.831, 0.9478], ["O", 0.2673, 0.7588, 0.7921], ["O", 0.2309, 0.5305, 0.7703], ["Si", 0.3433, 0.6083, 0.8474], ["O", 0.8258, 0.814, 0.8646], ["O", 0.4007, 0.6437, 0.8154], ["O", 0.3748, 0.1519, 0.8712], ["O", 0.4934, 0.5806, 0.9652]]}, "definitions": "The barrier for holes is the channel's valence edge less the insulator's, and that for electrons is the insulator's conduction edge less the channel's. By our own rule, the glass's valence edge passes over one filled level for every 20 anions, which in oxides usually puts it 0.2 to 0.7 eV under the highest, and with nitrogen can put it further. Its conduction edge passes over up to as many empty levels that are spread over fewer than ten atoms.", "notes_on_the_results": {"known_limit": "Against 12 measured cases on GaN and SiC, ten of this method's conduction edges were within about 0.8 eV, as often high as low. MgO's was about 3 eV too low, and that of an oxide of Al and Ti 1.5 eV too high. So a change in the barrier for electrons between insulators was no better than predicting none. "}, "run_times": ["r²SCAN and HSE06 on the channel's crystal (4 atoms): 11 s on 16 vCPUs (Intel Xeon).", "melt, quench and vibrations of the glass with PET-MAD, 6 runs (112 atoms): 2,626 to 3,510 s each on 4 vCPUs (AMD EPYC).", "r²SCAN relaxation of the glass in the DFT code, 6 runs (112 atoms): 91 to 248 s each on 16 vCPUs (AMD EPYC, Intel Xeon).", "levels of the glass in the DFT code, once with HSE06 and twice with dielectric-dependent PBE0, 6 runs (112 atoms): 170 to 353 s each on 16 vCPUs (AMD EPYC, Intel Xeon).", "melt and quench of the insulator on the channel with PET-MAD, 10 runs (303 atoms): 1,277 to 1,824 s each on 16 vCPUs (AMD EPYC).", "r²SCAN relaxation of the stack in the DFT code, 10 runs (393 atoms): 343 to 1,706 s each on 16 vCPUs (AMD EPYC, Intel Xeon)."]}